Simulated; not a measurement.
{"formula": "Mg8RuZn2", "space_group": "C2/m", "property": "Mössbauer parameters", "of": {"nucleus": "99Ru"}, "method": {"name": "r²SCAN", "program": "dft", "known_error": "In our tests its isomer shifts missed 11 measured ones by 0.06 mm/s on average, of a range of 1.9."}, "notes": ["The parameters are for atoms at rest. Velocities are for the γ ray of 89.4 keV. The coupling is eQVzz, for the excited level's tabulated quadrupole moment Q of +231 mb (Stone, IAEA, INDC(NDS)-0833, 2021).", "The isomer shift is against Ru metal, from the density at the nucleus by a straight line that is fitted to the measured shifts of 11 sites. Four of those are complex ions, which we calculated in salts of our own choice. We haven't compared this nucleus's calculated couplings with measured ones."], "caution": "Some of these results are doubtful; see the notes after them.", "structure": {"cell": {"a": 14.938, "b": 4.535, "c": 6.786, "beta": 113.89}, "sites": [["Mg", "4i", 0.1085, 0, 0.4295], ["Mg", "4i", 0.1624, 0, 0.9181], ["Mg", "4i", 0.3285, 0, 0.7724], ["Mg", "4i", 0.477, 0, 0.2196], ["Ru", "2a", 0, 0, 0], ["Zn", "4i", 0.3078, 0, 0.3301]], "relaxed_in": "r²SCAN", "starting_structure": "a calculated one from the Alexandria database"}, "values": {"sites": {"Ru": {"isomer_shift_mm_per_s": -0.43, "quadrupole_coupling_mm_per_s": -0.19, "Vzz_1e21_V_per_m2": -2.46, "asymmetry": 0.4, "Vzz_axis": "at 35° to its shortest bond (to Mg)"}}}, "ground_state": {"method": "r²SCAN", "program": "dft", "energy_above_hull_meV_per_atom": 74, "magnetic_order": "none"}, "notes_on_the_results": {"notes": ["At Ru, a coarser mesh of k-points changes the quadrupole coupling by 0.02 mm/s.", "By Löwdin's projections, Ru's d orbitals hold 8.33 electrons, and dxy + dx²−y² − (dxz + dyz)/2 − dz² is −0.02, with z along the axis of Vzz. These counts move charge from anions to cations, so they compare only between sites with like neighbours, and to about 0.03 electron. A positive imbalance makes Vzz more positive, but uneven p orbitals, which aren't counted, often outweigh it."]}, "run_times": {"this_property": ["r²SCAN single point with electric field gradients, 2 runs (11 atoms): 10 s (432 k-points) and 22 s (960 k-points) on 16 vCPUs (AMD EPYC).", "r²SCAN single point (11 atoms, 432 k-points): 14 s on 16 vCPUs (AMD EPYC).", "Together these used 12 vCPU-minutes."]}}